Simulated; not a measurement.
{"material": "NbC on Si(111)", "family": "metallic compounds on silicon and germanium", "design": {"semiconductor": "Si", "face": "(111)", "contact": "NbC"}, "name": "NbC on Si(111)", "semiconductor": "Si", "semiconductor_face": "(111)", "contact": "NbC", "contact_structure": "rock salt", "contact_space_group": "Fm-3m", "spin": "none, so any magnetic order is left out", "terminating_element": null, "segregated_element": null, "method": "Periodic cells of alternating semiconductor and contact, each with two interfaces and its own orientation of the contact, which takes the strain. The learned potential PET-MAD chose each cell's endings and arrangement. Our DFT code then relaxed all but the semiconductor's middle in r²SCAN (PAW, 480 eV). A barrier joins r²SCAN's Fermi level to the bulk's HSE06 band edges through the electrostatic potential in that middle, with spin–orbit coupling in the valence edge. It and the interface energy are means of the cell's two interfaces. The interface energy is against the bulk semiconductor and the strained contact, whose strain energy is the learned potential's, at the chemical potentials given, which are in the middle of any range that is left free, and against the pure element for any added atoms. That with no reservoir has each cell at the potentials that favour it least, of those that the two crystals allow. A relaxation has settled once its forces are under 0.12 eV/Å and the next step promises under 0.03 eV, or once they are under 0.35 eV/Å and two steps have gained under 0.03 eV.", "check_against_measurements": {"summary": "This method failed its comparison with measurements on such contacts. Against published barriers of 12 compound contacts on Si and Ge, half of them sputtered nitrides and most with one reading, it was 0.30 eV off (root mean square). The difference between two contacts was 0.36 eV off, which is worse than the 0.26 eV of predicting none, and had the right sign in only 7 of 18 pairs that differ by 0.2 eV or more. Three of the nitrides, including the worst miss, had an amorphous layer at the interface, which the calculation lacks, but it fails without them too. SiGe and interface energies are unchecked. So these values are this method's, and aren't known to be a real contact's.", "properties": {}}, "notes": ["every interface is clean and at 0 K; the search lets the outer 3 to 4 Å of each crystal mix, which for a reactive metal can take up most or all of the contact, as that may be only 11 Å thick", "the search is short and can miss the lowest arrangement, and the barriers have no image lowering or band bending", "the k-mesh is shifted to leave out the zone's centre, so states at a band's very edge aren't sampled; a negative barrier means that the Fermi level lies in the band, and its size is rough", "VASP supplied the band edges' small steps from the k-mesh to the true extrema, and the spin–orbit shift"], "electron_barrier_eV": 0.35, "hole_barrier_eV": 0.77, "hse06_band_gap_eV": 1.12, "interface_energy_J_per_m2": 0.89, "interface_energy_with_no_reservoir_J_per_m2": 1.66, "values_are": "means over the cells", "cells_without_a_result": 0, "barrier_standard_error_eV": 0.1, "barrier_standard_error_is": "from the 0.14 eV by which such a contact's cells usually scatter", "chemical_potentials_against_the_elements_eV": {"Si": 0.0, "Nb": -0.69, "C": -0.69}, "cells": [{"contact_face": "(111)", "contact_strains_percent": [1.0, 1.0], "area_angstrom2": 115.3, "formula": "C65Nb81Si135", "electron_barrier_eV": 0.31, "hole_barrier_eV": 0.81, "interface_energy_J_per_m2": 0.85, "depth_of_the_deepest_atom_whose_bonding_differs_from_the_bulks_angstrom": 3.9, "k_mesh": [4, 4, 1], "largest_force_eV_per_angstrom": 0.115, "relaxation_settled": true, "thickest_mixed_layer_angstrom": 0.8, "contact_atoms": 146, "contact_atoms_over_3.6_angstrom_from_the_semiconductors": 98, "structure_from_the_learned_potential": {"lattice_angstrom": [[11.539, 0.0, 0.0], [-5.77, 9.993, 0.0], [5.388, -0.057, 38.127]], "species": ["Nb", "Nb", "Nb", "Nb", "Nb", "Nb", "Nb", "Nb", "Nb", "Nb", "Nb", "Nb", "Nb", "C", "C", "C", "C", "C", "C", "C", "C", "C", "C", "C", "C", "C", "Nb", "Nb", "Nb", "Nb", "Nb", "Nb", "Nb", "Nb", "Nb", "Nb", "Nb", "Nb", "Nb", "Si", "Si", "Si", "Si", "Si", "Si", "Si", "Si", "Si", "Si", "Si", "Si", "Si", "Si", "Nb", "Nb", "Si", "Si", "Si", "Si", "Si", "Si", "Si", "Si", "Si", "Si", "Si", "Si", "Si", "Si", "Si", "Si", "Si", "Si", "Si", "Si", "Si", "Si", "Si", "Si", "Si", "Si", "Si", "Si", "Si", "Si", "Si", "Si", "Si", "Si", "Si", "Si", "Si", "Si", "Si", "Si", "Si", "Si", "Si", "Si", "Si", "Si", "Si", "Si", "Si", "Si", "Si", "Si", "Si", "Si", "Si", "Si", "Si", "Si", "Si", "Si", "Si", "Si", "Si", "Si", "Si", "Si", "Si", "Si", "Si", "Si", "Si", "Si", "Si", "Si", "Si", "Si", "Si", "Si", "Si", "Si", "Si", "Si", "Si", "Si", "Si", "Si", "Si", "Si", "Si", "Si", "Si", "Si", "Si", "Si", "Si", "Si", "Si", "Si", "Si", "Si", "Si", "Si", "Si", "Si", "Si", "Si", "Si", "Si", "Si", "Nb", "Si", "Si", "Si", "Si", "Si", "Si", "Si", "Si", "Si", "Si", "Si", "Si", "Nb", "Nb", "Nb", "Nb", "Nb", "Nb", "Nb", "Nb", "Nb", "Nb", "Nb", "Nb", "Nb", "C", "C", "C", "C", "C", "C", "C", "C", "C", "C", "C", "C", "C", "Nb", "Nb", "Nb", "Nb", "Nb", "Nb", "Nb", "Nb", "Nb", "Nb", "Nb", "Nb", "Nb", "C", "C", "C", "C", "C", "C", "C", "C", "C", "C", "C", "C", "C", "Nb", "Nb", "Nb", "Nb", "Nb", "Nb", "Nb", "Nb", "Nb", "Nb", "Nb", "Nb", "Nb", "C", "C", "C", "C", "C", "C", "C", "C", "C", "C", "C", "C", "C", "Nb", "Nb", "Nb", "Nb", "Nb", "Nb", "Nb", "Nb", "Nb", "Nb", "Nb", "Nb", "Nb", "C", "C", "C", "C", "C", "C", "C", "C", "C", "C", "C", "C", "C"], "cartesian_positions_angstrom": [[-0.854, 2.039, -15.164], [4.016, 8.945, -15.162], [3.148, 5.849, -15.144], [7.538, 1.256, -15.146], [0.877, 8.207, -15.138], [8.448, 4.373, -15.139], [-0.0, 5.138, -15.142], [-4.403, 9.756, -15.126], [2.273, 2.821, -15.112], [6.243, 6.623, -15.114], [5.331, 3.55, -15.114], [4.455, 0.503, -15.08], [-2.187, 7.402, -15.077], [-1.316, 3.878, -13.883], [9.349, 0.748, -13.887], [0.904, 1.56, -13.872], [7.115, 3.051, -13.871], [2.645, 7.694, -13.866], [1.799, 4.623, -13.85], [5.786, 8.41, -13.852], [0.496, 9.98, -13.835], [4.933, 5.323, -13.825], [-3.517, 6.101, -13.813], [-0.458, 6.912, -13.818], [3.999, 2.274, -13.787], [-2.638, 9.223, -13.783], [8.924, 2.544, -12.771], [0.457, 3.335, -12.722], [1.342, 6.424, -12.715], [11.119, 0.211, -12.693], [4.379, 7.122, -12.68], [2.31, 9.496, -12.658], [-3.954, 7.92, -12.684], [5.794, 1.77, -12.626], [3.563, 4.084, -12.606], [2.622, 1.049, -12.589], [6.694, 4.818, -12.59], [-0.833, 8.722, -12.603], [-1.758, 5.609, -12.5], [4.364, 8.766, -10.746], [2.911, 5.702, -10.73], [0.214, 1.793, -10.682], [7.44, 2.54, -10.691], [-4.451, 9.558, -10.662], [-1.48, 3.659, -10.66], [-0.27, 6.729, -10.614], [2.232, 3.067, -10.594], [6.627, 0.197, -10.584], [-2.34, 7.996, -10.652], [5.416, 6.009, -10.565], [4.153, 0.392, -10.559], [5.31, 3.543, -10.553], [7.911, 6.017, -10.534], [2.04, 7.954, -10.044], [9.396, 1.046, -9.963], [-5.685, 9.917, -8.531], [3.936, 6.637, -8.511], [-1.903, 3.381, -8.319], [1.985, 3.292, -8.262], [0.002, 6.657, -8.26], [3.825, 0.032, -8.237], [7.577, 0.036, -8.251], [5.682, 3.354, -8.23], [7.725, 6.578, -8.234], [5.787, 7.76, -7.506], [0.052, 4.413, -7.491], [-1.915, 7.78, -7.474], [1.872, 1.09, -7.454], [7.672, 4.382, -7.456], [1.955, 7.764, -7.446], [5.704, 1.148, -7.42], [3.809, 4.517, -7.434], [9.654, 1.102, -7.435], [7.693, 4.442, -5.104], [5.77, 7.773, -5.104], [9.616, 1.11, -5.104], [0.0, 4.442, -5.104], [-1.923, 7.773, -5.104], [1.923, 1.11, -5.104], [3.846, 4.442, -5.104], [1.923, 7.773, -5.104], [5.77, 1.11, -5.104], [-1.923, 5.552, -4.318], [-3.846, 8.883, -4.318], [0.0, 2.221, -4.318], [1.923, 5.552, -4.318], [0.0, 8.883, -4.318], [3.846, 2.221, -4.318], [5.77, 5.552, -4.318], [3.846, 8.883, -4.318], [7.693, 2.221, -4.318], [-1.923, 5.552, -1.963], [-3.846, 8.883, -1.963], [0.0, 2.221, -1.963], [1.923, 5.552, -1.963], [0.0, 8.883, -1.963], [3.846, 2.221, -1.963], [5.77, 5.552, -1.963], [3.846, 8.883, -1.963], [7.693, 2.221, -1.963], [0.0, 6.662, -1.178], [-1.923, 9.993, -1.178], [1.923, 3.331, -1.178], [3.846, 6.662, -1.178], [1.923, 9.993, -1.178], [5.77, 3.331, -1.178], [-3.846, 6.662, -1.178], [0.0, 0.0, -1.178], [-1.923, 3.331, -1.178], [0.0, 6.662, 1.178], [-1.923, 9.993, 1.178], [1.923, 3.331, 1.178], [3.846, 6.662, 1.178], [1.923, 9.993, 1.178], [5.77, 3.331, 1.178], [-3.846, 6.662, 1.178], [5.77, 9.993, 1.178], [-1.923, 3.331, 1.178], [1.923, 7.773, 1.963], [5.77, 1.11, 1.963], [3.846, 4.442, 1.963], [5.77, 7.773, 1.963], [9.616, 1.11, 1.963], [7.693, 4.442, 1.963], [-1.923, 7.773, 1.963], [1.923, 1.11, 1.963], [0.0, 4.442, 1.963], [1.923, 7.773, 4.318], [5.77, 1.11, 4.318], [3.846, 4.442, 4.318], [5.77, 7.773, 4.318], [9.616, 1.11, 4.318], [7.693, 4.442, 4.318], [-1.923, 7.773, 4.318], [1.923, 1.11, 4.318], [0.0, 4.442, 4.318], [3.846, 8.883, 5.104], [7.693, 2.221, 5.104], [5.77, 5.552, 5.104], [-3.846, 8.883, 5.104], [0.0, 2.221, 5.104], [-1.923, 5.552, 5.104], [0.0, 8.883, 5.104], [3.846, 2.221, 5.104], [1.923, 5.552, 5.104], [-0.022, 8.878, 7.427], [1.932, 5.591, 7.44], [0.02, 2.302, 7.454], [3.758, 8.922, 7.445], [-3.804, 8.806, 7.46], [-1.905, 5.538, 7.464], [3.843, 2.168, 7.478], [7.666, 2.232, 7.495], [5.725, 5.533, 7.511], [0.006, 0.007, 7.862], [1.994, 3.389, 8.241], [9.588, 3.344, 8.284], [0.021, 6.685, 8.271], [-1.906, 9.935, 8.336], [5.731, 3.271, 8.347], [7.718, 6.582, 8.346], [7.594, 0.016, 8.329], [3.734, 6.773, 8.388], [-5.688, 10.004, 10.089], [5.499, 5.564, 10.104], [2.4, 3.539, 10.556], [0.382, 6.882, 10.596], [-2.001, 3.512, 10.625], [-3.436, 6.111, 10.646], [1.312, 9.83, 10.65], [0.232, 4.49, 10.694], [-1.715, 9.756, 10.71], [3.262, 7.134, 10.721], [5.814, 3.089, 10.725], [9.541, 0.736, 10.832], [6.368, 7.869, 10.829], [1.882, 1.224, 10.864], [7.189, 4.518, 12.609], [-0.327, 8.426, 12.62], [-1.286, 5.324, 12.64], [6.248, 1.439, 12.669], [1.79, 6.042, 12.688], [4.082, 3.781, 12.682], [2.77, 9.168, 12.72], [-5.683, 9.942, 12.746], [4.919, 6.826, 12.759], [1.006, 2.991, 12.796], [-3.47, 7.642, 12.783], [9.402, 2.237, 12.875], [3.195, 0.68, 12.942], [-1.65, 7.127, 13.84], [1.412, 7.836, 13.841], [6.755, 6.319, 13.858], [3.592, 5.529, 13.877], [5.855, 3.268, 13.86], [4.523, 8.636, 13.904], [8.031, 0.954, 13.91], [8.932, 4.084, 13.912], [-0.358, 1.728, 13.947], [0.479, 4.806, 13.92], [2.762, 2.529, 13.955], [-3.923, 9.404, 13.976], [5.02, 0.177, 13.957], [0.061, 6.599, 15.157], [5.428, 5.039, 15.153], [0.986, 9.622, 15.169], [7.584, 2.769, 15.183], [-0.81, 3.561, 15.198], [-3.011, 5.842, 15.181], [3.173, 7.342, 15.199], [2.284, 4.302, 15.198], [6.288, 8.133, 15.205], [9.847, 0.406, 15.22], [4.56, 2.03, 15.205], [-2.09, 8.873, 15.233], [1.386, 1.207, 15.261], [4.953, 6.825, 16.507], [-3.474, 7.619, 16.526], [-5.692, 9.907, 16.542], [9.385, 2.235, 16.506], [7.186, 4.559, 16.502], [-0.339, 8.376, 16.529], [3.21, 0.705, 16.521], [0.961, 3.015, 16.54], [-1.251, 5.326, 16.521], [2.752, 9.139, 16.528], [6.315, 1.447, 16.512], [4.073, 3.792, 16.514], [1.84, 6.093, 16.521], [-3.893, 9.42, 17.826], [4.961, 0.199, 17.808], [2.75, 2.488, 17.822], [0.528, 4.804, 17.816], [-1.699, 7.113, 17.809], [8.078, 0.959, 17.824], [5.856, 3.264, 17.792], [3.627, 5.572, 17.815], [1.426, 7.888, 17.823], [-0.386, 1.729, 17.814], [8.956, 4.02, 17.805], [6.725, 6.339, 17.806], [4.518, 8.629, 17.82], [6.308, 8.124, 19.106], [-2.129, 8.902, 19.105], [1.408, 1.213, 19.101], [-0.814, 3.515, 19.097], [-3.025, 5.82, 19.088], [0.969, 9.674, 19.109], [4.529, 1.988, 19.102], [2.296, 4.288, 19.106], [0.081, 6.597, 19.102], [9.846, 0.432, 19.103], [7.627, 2.755, 19.095], [5.408, 5.051, 19.095], [3.195, 7.352, 19.115], [3.194, 0.701, 20.388], [6.303, 1.483, 20.382], [4.074, 3.783, 20.378], [1.844, 6.092, 20.388], [-0.359, 8.392, 20.384], [9.398, 2.23, 20.391], [7.175, 4.556, 20.386], [4.977, 6.847, 20.39], [2.743, 9.144, 20.38], [0.965, 3.011, 20.378], [-1.249, 5.317, 20.382], [-3.446, 7.606, 20.388], [-5.695, 9.92, 20.383], [-3.918, 9.401, 21.665], [4.976, 0.187, 21.674], [2.739, 2.497, 21.668], [0.512, 4.782, 21.679], [-1.671, 7.09, 21.682], [8.083, 0.952, 21.688], [5.862, 3.276, 21.679], [3.625, 5.582, 21.677], [1.418, 7.873, 21.701], [-0.37, 1.713, 21.68], [8.963, 4.025, 21.668], [6.755, 6.345, 21.683], [4.498, 8.643, 21.689]]}, "structure_relaxed_in_r2scan": {"lattice_angstrom": [[11.539, 0.0, 0.0], [-5.77, 9.993, 0.0], [5.475, 0.032, 38.06]], "species": ["Nb", "Nb", "Nb", "Nb", "Nb", "Nb", "Nb", "Nb", "Nb", "Nb", "Nb", "Nb", "Nb", "C", "C", "C", "C", "C", "C", "C", "C", "C", "C", "C", "C", "C", "Nb", "Nb", "Nb", "Nb", "Nb", "Nb", "Nb", "Nb", "Nb", "Nb", "Nb", "Nb", "Nb", "Si", "Si", "Si", "Si", "Si", "Si", "Si", "Si", "Si", "Si", "Si", "Si", "Si", "Si", "Nb", "Nb", "Si", "Si", "Si", "Si", "Si", "Si", "Si", "Si", "Si", "Si", "Si", "Si", "Si", "Si", "Si", "Si", "Si", "Si", "Si", "Si", "Si", "Si", "Si", "Si", "Si", "Si", "Si", "Si", "Si", "Si", "Si", "Si", "Si", "Si", "Si", "Si", "Si", "Si", "Si", "Si", "Si", "Si", "Si", "Si", "Si", "Si", "Si", "Si", "Si", "Si", "Si", "Si", "Si", "Si", "Si", "Si", "Si", "Si", "Si", "Si", "Si", "Si", "Si", "Si", "Si", "Si", "Si", "Si", "Si", "Si", "Si", "Si", "Si", "Si", "Si", "Si", "Si", "Si", "Si", "Si", "Si", "Si", "Si", "Si", "Si", "Si", "Si", "Si", "Si", "Si", "Si", "Si", "Si", "Si", "Si", "Si", "Si", "Si", "Si", "Si", "Si", "Si", "Si", "Si", "Si", "Si", "Si", "Si", "Si", "Nb", "Si", "Si", "Si", "Si", "Si", "Si", "Si", "Si", "Si", "Si", "Si", "Si", "Nb", "Nb", "Nb", "Nb", "Nb", "Nb", "Nb", "Nb", "Nb", "Nb", "Nb", "Nb", "Nb", "C", "C", "C", "C", "C", "C", "C", "C", "C", "C", "C", "C", "C", "Nb", "Nb", "Nb", "Nb", "Nb", "Nb", "Nb", "Nb", "Nb", "Nb", "Nb", "Nb", "Nb", "C", "C", "C", "C", "C", "C", "C", "C", "C", "C", "C", "C", "C", "Nb", "Nb", "Nb", "Nb", "Nb", "Nb", "Nb", "Nb", "Nb", "Nb", "Nb", "Nb", "Nb", "C", "C", "C", "C", "C", "C", "C", "C", "C", "C", "C", "C", "C", "Nb", "Nb", "Nb", "Nb", "Nb", "Nb", "Nb", "Nb", "Nb", "Nb", "Nb", "Nb", "Nb", "C", "C", "C", "C", "C", "C", "C", "C", "C", "C", "C", "C", "C"], "cartesian_positions_angstrom": [[-0.897, 1.966, -15.127], [3.976, 8.906, -15.106], [3.076, 5.819, -15.125], [7.511, 1.218, -15.126], [0.87, 8.156, -15.114], [8.417, 4.3, -15.1], [-0.042, 5.066, -15.117], [-4.462, 9.698, -15.106], [2.19, 2.772, -15.109], [6.18, 6.586, -15.114], [5.305, 3.513, -15.118], [4.417, 0.434, -15.07], [-2.228, 7.365, -15.077], [-1.367, 3.813, -13.846], [9.318, 0.695, -13.875], [0.856, 1.496, -13.836], [7.077, 3.01, -13.857], [2.602, 7.645, -13.851], [1.73, 4.562, -13.841], [5.758, 8.367, -13.815], [0.445, 9.934, -13.842], [4.888, 5.305, -13.815], [-3.581, 6.062, -13.81], [-0.484, 6.864, -13.814], [3.975, 2.227, -13.793], [-2.669, 9.166, -13.762], [8.876, 2.464, -12.744], [0.398, 3.272, -12.707], [1.314, 6.357, -12.709], [11.085, 0.162, -12.651], [4.329, 7.092, -12.665], [2.252, 9.458, -12.665], [-3.993, 7.86, -12.658], [5.775, 1.726, -12.615], [3.503, 4.045, -12.63], [2.619, 1.019, -12.606], [6.625, 4.749, -12.6], [-0.854, 8.677, -12.572], [-1.798, 5.56, -12.515], [4.445, 8.643, -10.568], [3.016, 5.729, -10.718], [0.184, 1.69, -10.616], [7.378, 2.574, -10.62], [-4.406, 9.545, -10.636], [-1.581, 3.647, -10.645], [-0.298, 6.703, -10.627], [2.113, 3.103, -10.596], [6.611, 0.2, -10.571], [-2.368, 7.998, -10.569], [5.512, 6.2, -10.52], [4.139, 0.378, -10.562], [5.249, 3.666, -10.564], [7.926, 6.007, -10.542], [1.984, 7.943, -10.032], [9.341, 0.997, -9.988], [-5.753, 9.904, -8.553], [3.968, 6.643, -8.526], [-1.943, 3.328, -8.308], [1.981, 3.305, -8.256], [-0.018, 6.648, -8.274], [3.782, 0.006, -8.244], [7.546, -0.0, -8.207], [5.692, 3.377, -8.255], [7.71, 6.62, -8.245], [5.757, 7.785, -7.478], [0.02, 4.404, -7.497], [-1.924, 7.774, -7.465], [1.815, 1.083, -7.473], [7.67, 4.414, -7.46], [1.972, 7.718, -7.449], [5.67, 1.148, -7.436], [3.808, 4.531, -7.434], [9.607, 1.037, -7.436], [7.693, 4.442, -5.104], [5.77, 7.773, -5.104], [9.616, 1.11, -5.104], [0.0, 4.442, -5.104], [-1.923, 7.773, -5.104], [1.923, 1.11, -5.104], [3.846, 4.442, -5.104], [1.923, 7.773, -5.104], [5.77, 1.11, -5.104], [-1.923, 5.552, -4.318], [-3.846, 8.883, -4.318], [0.0, 2.221, -4.318], [1.923, 5.552, -4.318], [0.0, 8.883, -4.318], [3.846, 2.221, -4.318], [5.77, 5.552, -4.318], [3.846, 8.883, -4.318], [7.693, 2.221, -4.318], [-1.923, 5.552, -1.963], [-3.846, 8.883, -1.963], [0.0, 2.221, -1.963], [1.923, 5.552, -1.963], [0.0, 8.883, -1.963], [3.846, 2.221, -1.963], [5.77, 5.552, -1.963], [3.846, 8.883, -1.963], [7.693, 2.221, -1.963], [0.0, 6.662, -1.178], [-1.923, 9.993, -1.178], [1.923, 3.331, -1.178], [3.846, 6.662, -1.178], [1.923, 9.993, -1.178], [5.77, 3.331, -1.178], [-3.846, 6.662, -1.178], [0.0, 0.0, -1.178], [-1.923, 3.331, -1.178], [0.0, 6.662, 1.178], [-1.923, 9.993, 1.178], [1.923, 3.331, 1.178], [3.846, 6.662, 1.178], [1.923, 9.993, 1.178], [5.77, 3.331, 1.178], [-3.846, 6.662, 1.178], [5.77, 9.993, 1.178], [-1.923, 3.331, 1.178], [1.923, 7.773, 1.963], [5.77, 1.11, 1.963], [3.846, 4.442, 1.963], [5.77, 7.773, 1.963], [9.616, 1.11, 1.963], [7.693, 4.442, 1.963], [-1.923, 7.773, 1.963], [1.923, 1.11, 1.963], [0.0, 4.442, 1.963], [1.923, 7.773, 4.318], [5.77, 1.11, 4.318], [3.846, 4.442, 4.318], [5.77, 7.773, 4.318], [9.616, 1.11, 4.318], [7.693, 4.442, 4.318], [-1.923, 7.773, 4.318], [1.923, 1.11, 4.318], [0.0, 4.442, 4.318], [3.846, 8.883, 5.104], [7.693, 2.221, 5.104], [5.77, 5.552, 5.104], [-3.846, 8.883, 5.104], [0.0, 2.221, 5.104], [-1.923, 5.552, 5.104], [0.0, 8.883, 5.104], [3.846, 2.221, 5.104], [1.923, 5.552, 5.104], [0.005, 8.873, 7.431], [1.915, 5.568, 7.443], [0.019, 2.304, 7.466], [3.762, 8.891, 7.447], [-3.793, 8.794, 7.444], [-1.924, 5.541, 7.466], [3.849, 2.173, 7.468], [7.684, 2.227, 7.486], [5.75, 5.506, 7.489], [0.016, -0.001, 7.803], [2.0, 3.377, 8.275], [9.597, 3.35, 8.302], [0.016, 6.672, 8.269], [-1.908, 9.933, 8.312], [5.747, 3.266, 8.322], [7.707, 6.596, 8.354], [7.62, 0.021, 8.336], [3.717, 6.743, 8.382], [-5.643, 9.979, 10.035], [5.575, 5.586, 10.04], [2.463, 3.564, 10.581], [0.341, 6.812, 10.615], [-2.147, 3.694, 10.623], [-3.379, 6.027, 10.645], [1.337, 9.889, 10.656], [0.202, 4.417, 10.642], [-1.694, 9.688, 10.694], [3.313, 7.052, 10.684], [5.84, 3.117, 10.722], [9.584, 0.737, 10.778], [6.42, 7.867, 10.79], [1.879, 1.254, 10.806], [7.223, 4.544, 12.678], [-0.269, 8.46, 12.61], [-1.238, 5.373, 12.657], [6.294, 1.452, 12.681], [1.834, 6.088, 12.697], [4.14, 3.851, 12.696], [2.79, 9.208, 12.721], [-5.653, 9.971, 12.696], [4.978, 6.866, 12.748], [1.087, 3.016, 12.781], [-3.435, 7.643, 12.762], [9.466, 2.263, 12.826], [3.218, 0.718, 12.887], [-1.615, 7.155, 13.852], [1.456, 7.877, 13.858], [6.789, 6.369, 13.877], [3.645, 5.594, 13.892], [5.894, 3.291, 13.893], [4.572, 8.666, 13.891], [8.093, 0.998, 13.894], [8.982, 4.111, 13.897], [-0.313, 1.752, 13.917], [0.539, 4.844, 13.912], [2.815, 2.55, 13.931], [-3.88, 9.442, 13.924], [5.048, 0.217, 13.935], [0.112, 6.629, 15.175], [5.458, 5.119, 15.165], [1.02, 9.699, 15.172], [7.653, 2.767, 15.164], [-0.761, 3.568, 15.165], [-2.998, 5.841, 15.195], [3.211, 7.363, 15.185], [2.361, 4.3, 15.18], [6.366, 8.174, 15.197], [9.894, 0.466, 15.203], [4.569, 2.042, 15.187], [-2.067, 8.929, 15.177], [1.426, 1.244, 15.228], [5.002, 6.875, 16.488], [-3.424, 7.646, 16.488], [-5.652, 9.955, 16.498], [9.441, 2.272, 16.49], [7.226, 4.58, 16.477], [-0.314, 8.416, 16.48], [3.241, 0.735, 16.504], [1.01, 3.044, 16.496], [-1.211, 5.353, 16.481], [2.788, 9.188, 16.485], [6.348, 1.494, 16.483], [4.121, 3.817, 16.486], [1.894, 6.121, 16.482], [-3.874, 9.436, 17.806], [5.011, 0.201, 17.815], [2.789, 2.532, 17.828], [0.582, 4.851, 17.806], [-1.659, 7.146, 17.814], [8.116, 0.972, 17.826], [5.903, 3.308, 17.808], [3.669, 5.592, 17.821], [1.461, 7.929, 17.829], [-0.319, 1.755, 17.821], [9.008, 4.063, 17.814], [6.781, 6.374, 17.822], [4.563, 8.672, 17.806], [6.338, 8.166, 19.073], [-2.091, 8.937, 19.064], [1.455, 1.243, 19.073], [-0.765, 3.549, 19.064], [-2.982, 5.854, 19.06], [1.015, 9.705, 19.073], [4.566, 2.02, 19.068], [2.341, 4.322, 19.066], [0.123, 6.626, 19.066], [9.888, 0.475, 19.07], [7.672, 2.785, 19.064], [5.45, 5.089, 19.065], [3.235, 7.398, 19.071], [3.231, 0.728, 20.316], [6.342, 1.494, 20.303], [4.111, 3.821, 20.328], [1.903, 6.112, 20.32], [-0.307, 8.418, 20.319], [9.426, 2.261, 20.337], [7.228, 4.579, 20.322], [5.0, 6.881, 20.322], [2.781, 9.19, 20.336], [1.009, 3.06, 20.323], [-1.215, 5.342, 20.321], [-3.407, 7.648, 20.32], [-5.658, 9.96, 20.321], [-3.874, 9.446, 21.643], [5.018, 0.218, 21.646], [2.787, 2.532, 21.631], [0.564, 4.83, 21.657], [-1.648, 7.138, 21.646], [8.118, 0.987, 21.666], [5.898, 3.306, 21.637], [3.668, 5.614, 21.662], [1.46, 7.91, 21.664], [-0.32, 1.756, 21.65], [9.007, 4.067, 21.652], [6.785, 6.377, 21.646], [4.555, 8.684, 21.658]]}}, {"contact_face": "(111)", "contact_strains_percent": [1.0, 1.0], "area_angstrom2": 115.3, "formula": "C65Nb81Si137", "electron_barrier_eV": 0.39, "hole_barrier_eV": 0.73, "interface_energy_J_per_m2": 0.94, "depth_of_the_deepest_atom_whose_bonding_differs_from_the_bulks_angstrom": 3.9, "k_mesh": [4, 4, 1], "largest_force_eV_per_angstrom": 0.116, "relaxation_settled": true, "thickest_mixed_layer_angstrom": 0.7, "contact_atoms": 146, "contact_atoms_over_3.6_angstrom_from_the_semiconductors": 94, "structure_from_the_learned_potential": {"lattice_angstrom": [[11.539, 0.0, 0.0], [-5.77, 9.993, 0.0], [-1.714, -3.509, 38.09]], "species": ["Nb", "Nb", "Nb", "Nb", "Nb", "Nb", "Nb", "Nb", "Nb", "Nb", "Nb", "Nb", "Nb", "C", "C", "C", "C", "C", "C", "C", "C", "C", "C", "C", "C", "C", "Nb", "Nb", "Nb", "Nb", "Nb", "Nb", "Nb", "Nb", "Nb", "Nb", "Nb", "Nb", "Nb", "Si", "Si", "Si", "Si", "Si", "Si", "Si", "Si", "Si", "Si", "Si", "Si", "Si", "Si", "Nb", "Si", "Si", "Si", "Si", "Si", "Si", "Si", "Si", "Si", "Si", "Si", "Si", "Si", "Si", "Si", "Si", "Si", "Si", "Si", "Si", "Si", "Si", "Si", "Si", "Si", "Si", "Si", "Si", "Si", "Si", "Si", "Si", "Si", "Si", "Si", "Si", "Si", "Si", "Si", "Si", "Si", "Si", "Si", "Si", "Si", "Si", "Si", "Si", "Si", "Si", "Si", "Si", "Si", "Si", "Si", "Si", "Si", "Si", "Si", "Si", "Si", "Si", "Si", "Si", "Si", "Si", "Si", "Si", "Si", "Si", "Si", "Si", "Si", "Si", "Si", "Si", "Si", "Si", "Si", "Si", "Si", "Si", "Si", "Si", "Si", "Si", "Si", "Si", "Si", "Si", "Si", "Si", "Si", "Si", "Si", "Si", "Si", "Si", "Si", "Si", "Si", "Si", "Si", "Si", "Si", "Si", "Si", "Si", "Nb", "Nb", "Si", "Si", "Si", "Si", "Si", "Si", "Si", "Si", "Si", "Si", "Si", "Si", "Si", "Si", "Si", "Nb", "Nb", "Nb", "Nb", "Nb", "Nb", "Nb", "Nb", "Nb", "Nb", "Nb", "Nb", "Nb", "C", "C", "C", "C", "C", "C", "C", "C", "C", "C", "C", "C", "C", "Nb", "Nb", "Nb", "Nb", "Nb", "Nb", "Nb", "Nb", "Nb", "Nb", "Nb", "Nb", "Nb", "C", "C", "C", "C", "C", "C", "C", "C", "C", "C", "C", "C", "C", "Nb", "Nb", "Nb", "Nb", "Nb", "Nb", "Nb", "Nb", "Nb", "Nb", "Nb", "Nb", "Nb", "C", "C", "C", "C", "C", "C", "C", "C", "C", "C", "C", "C", "C", "Nb", "Nb", "Nb", "Nb", "Nb", "Nb", "Nb", "Nb", "Nb", "Nb", "Nb", "Nb", "Nb", "C", "C", "C", "C", "C", "C", "C", "C", "C", "C", "C", "C", "C"], "cartesian_positions_angstrom": [[7.656, 4.9, -15.207], [5.412, 7.227, -15.153], [9.902, 2.584, -15.148], [4.527, 4.128, -15.121], [3.193, 9.514, -15.111], [2.287, 6.443, -15.111], [6.727, 1.812, -15.115], [-2.995, 7.994, -15.128], [1.415, 3.356, -15.11], [0.514, 0.312, -15.095], [-0.748, 5.674, -15.104], [3.638, 1.032, -15.068], [0.06, 8.753, -15.05], [5.883, 5.383, -13.918], [8.067, 3.109, -13.897], [3.632, 7.714, -13.837], [10.336, 0.848, -13.8], [4.941, 2.311, -13.84], [-2.519, 6.205, -13.865], [-4.799, 8.494, -13.846], [2.769, 4.647, -13.809], [0.513, 6.971, -13.801], [-0.302, 3.86, -13.796], [1.842, 1.564, -13.76], [7.163, 0.012, -13.779], [-1.704, 9.258, -13.763], [8.523, 1.316, -12.704], [4.147, 5.959, -12.694], [7.198, 6.633, -12.784], [-2.156, 4.353, -12.809], [4.944, 9.016, -12.667], [6.264, 3.6, -12.686], [3.168, 2.84, -12.634], [1.03, 5.167, -12.622], [-3.524, 9.762, -12.599], [-1.256, 7.486, -12.559], [1.873, 8.193, -12.562], [0.096, 2.123, -12.498], [5.405, 0.557, -12.556], [5.719, 7.449, -10.722], [7.866, 4.82, -10.81], [9.392, 2.92, -10.615], [3.031, 9.59, -10.673], [7.092, 1.738, -10.632], [5.545, 5.009, -10.556], [0.26, 0.124, -10.623], [1.498, 3.623, -10.657], [2.756, 6.382, -10.596], [-3.345, 7.239, -10.485], [-1.888, 9.256, -10.518], [0.331, 6.68, -10.519], [4.852, 2.58, -10.511], [0.481, 9.084, -10.532], [2.531, 1.392, -10.102], [1.967, 9.966, -8.474], [5.732, 7.755, -7.539], [3.712, 6.677, -8.356], [9.584, 3.24, -8.281], [7.67, 4.425, -7.522], [-3.791, 6.701, -8.212], [0.038, 0.006, -8.274], [5.656, 3.386, -8.322], [1.909, 3.373, -8.284], [-1.816, 9.984, -8.213], [0.014, 6.629, -8.198], [-0.05, 4.388, -7.476], [1.946, 1.108, -7.461], [9.624, 1.058, -7.461], [5.857, 1.152, -7.468], [3.792, 4.495, -7.444], [1.894, 7.812, -7.428], [-1.89, 7.772, -7.411], [7.693, 4.442, -5.104], [5.77, 7.773, -5.104], [9.616, 1.11, -5.104], [0.0, 4.442, -5.104], [-1.923, 7.773, -5.104], [1.923, 1.11, -5.104], [3.846, 4.442, -5.104], [1.923, 7.773, -5.104], [5.77, 1.11, -5.104], [-1.923, 5.552, -4.318], [-3.846, 8.883, -4.318], [0.0, 2.221, -4.318], [1.923, 5.552, -4.318], [0.0, 8.883, -4.318], [3.846, 2.221, -4.318], [5.77, 5.552, -4.318], [3.846, 8.883, -4.318], [7.693, 2.221, -4.318], [-1.923, 5.552, -1.963], [-3.846, 8.883, -1.963], [0.0, 2.221, -1.963], [1.923, 5.552, -1.963], [0.0, 8.883, -1.963], [3.846, 2.221, -1.963], [5.77, 5.552, -1.963], [3.846, 8.883, -1.963], [7.693, 2.221, -1.963], [0.0, 6.662, -1.178], [-1.923, 9.993, -1.178], [1.923, 3.331, -1.178], [3.846, 6.662, -1.178], [1.923, 9.993, -1.178], [5.77, 3.331, -1.178], [-3.846, 6.662, -1.178], [0.0, 0.0, -1.178], [-1.923, 3.331, -1.178], [0.0, 6.662, 1.178], [-1.923, 9.993, 1.178], [1.923, 3.331, 1.178], [3.846, 6.662, 1.178], [1.923, 9.993, 1.178], [5.77, 3.331, 1.178], [-3.846, 6.662, 1.178], [5.77, 9.993, 1.178], [-1.923, 3.331, 1.178], [1.923, 7.773, 1.963], [5.77, 1.11, 1.963], [3.846, 4.442, 1.963], [5.77, 7.773, 1.963], [9.616, 1.11, 1.963], [7.693, 4.442, 1.963], [-1.923, 7.773, 1.963], [1.923, 1.11, 1.963], [0.0, 4.442, 1.963], [1.923, 7.773, 4.318], [5.77, 1.11, 4.318], [3.846, 4.442, 4.318], [5.77, 7.773, 4.318], [9.616, 1.11, 4.318], [7.693, 4.442, 4.318], [-1.923, 7.773, 4.318], [1.923, 1.11, 4.318], [0.0, 4.442, 4.318], [3.846, 8.883, 5.104], [7.693, 2.221, 5.104], [5.77, 5.552, 5.104], [-3.846, 8.883, 5.104], [0.0, 2.221, 5.104], [-1.923, 5.552, 5.104], [0.0, 8.883, 5.104], [3.846, 2.221, 5.104], [1.923, 5.552, 5.104], [3.737, 2.226, 7.425], [-1.892, 5.559, 7.442], [5.784, 5.566, 7.448], [3.824, 8.89, 7.422], [0.002, 8.818, 7.46], [-0.023, 2.257, 7.474], [7.634, 2.183, 7.46], [1.95, 5.57, 7.505], [-3.872, 8.893, 7.479], [5.682, 3.325, 8.118], [3.856, -0.002, 8.145], [5.702, 10.0, 8.294], [-3.856, 6.672, 8.299], [1.912, 9.96, 8.253], [9.505, 3.264, 8.341], [1.943, 3.38, 8.479], [3.911, 6.698, 8.284], [0.117, 6.688, 8.542], [-1.87, 5.404, 10.004], [-0.114, 2.448, 10.11], [5.418, 3.382, 10.427], [4.113, 0.103, 10.467], [-4.044, 9.548, 10.68], [4.287, 6.82, 10.633], [6.193, 1.186, 10.701], [1.294, 7.39, 10.644], [2.281, 9.585, 10.568], [3.301, 4.521, 10.581], [5.144, 9.761, 10.607], [2.379, 2.186, 10.696], [-1.125, 7.784, 10.69], [-3.782, 7.196, 10.66], [8.944, 2.51, 10.706], [0.484, 4.857, 10.748], [7.428, 4.456, 10.762], [5.004, 4.992, 12.623], [4.169, 1.869, 12.576], [5.926, 8.056, 12.543], [9.492, 0.466, 12.63], [2.832, 7.294, 12.772], [0.652, 9.568, 12.717], [1.015, 1.088, 12.701], [-2.508, 8.834, 12.746], [1.931, 4.084, 12.727], [7.235, 2.7, 12.723], [-0.228, 6.504, 12.736], [-1.166, 3.52, 12.72], [-3.381, 5.782, 12.827], [4.157, 8.602, 13.811], [7.695, 0.867, 13.867], [5.441, 3.191, 13.846], [4.623, 0.126, 13.857], [6.344, 6.277, 13.843], [-0.739, 1.692, 13.872], [1.059, 7.799, 13.958], [2.392, 2.339, 13.911], [3.276, 5.48, 13.866], [-2.033, 7.051, 13.931], [8.609, 3.955, 13.926], [-4.318, 9.312, 13.905], [0.167, 4.699, 13.956], [3.727, 3.688, 15.141], [4.633, 6.787, 15.159], [11.212, -0.158, 15.133], [1.511, 5.972, 15.167], [5.904, 1.409, 15.167], [9.021, 2.146, 15.17], [2.403, 9.081, 15.187], [-0.726, 8.316, 15.198], [2.831, 0.604, 15.172], [6.788, 4.468, 15.159], [0.589, 2.915, 15.203], [-3.871, 7.566, 15.193], [-1.596, 5.248, 15.228], [9.483, 0.376, 16.509], [0.621, 9.611, 16.49], [-2.5, 8.809, 16.51], [5.916, 8.068, 16.488], [7.251, 2.682, 16.485], [4.145, 1.892, 16.493], [1.054, 1.111, 16.489], [5.019, 4.983, 16.48], [1.94, 4.19, 16.5], [-1.176, 3.428, 16.509], [2.829, 7.289, 16.492], [-0.262, 6.523, 16.508], [-3.407, 5.74, 16.495], [8.584, 3.956, 17.798], [5.474, 3.187, 17.773], [2.378, 2.42, 17.8], [-0.702, 1.645, 17.788], [6.356, 6.256, 17.774], [3.248, 5.511, 17.78], [0.16, 4.724, 17.798], [4.167, 8.571, 17.78], [1.039, 7.813, 17.804], [-2.065, 7.013, 17.795], [7.694, 0.904, 17.796], [4.622, 0.105, 17.794], [-4.282, 9.328, 17.79], [9.05, 2.163, 19.07], [5.923, 1.4, 19.087], [2.826, 0.609, 19.063], [11.259, -0.147, 19.08], [6.804, 4.472, 19.066], [3.7, 3.707, 19.072], [0.608, 2.928, 19.086], [4.585, 6.772, 19.073], [1.485, 6.006, 19.081], [-1.615, 5.226, 19.087], [2.387, 9.086, 19.061], [-0.74, 8.303, 19.079], [-3.836, 7.523, 19.069], [-3.4, 5.746, 20.363], [5.043, 4.982, 20.36], [1.929, 4.213, 20.371], [-1.169, 3.443, 20.377], [5.937, 8.049, 20.345], [2.809, 7.298, 20.368], [-0.281, 6.528, 20.368], [9.463, 0.38, 20.362], [0.617, 9.575, 20.348], [-2.519, 8.828, 20.367], [7.271, 2.691, 20.343], [4.122, 1.912, 20.348], [1.063, 1.126, 20.357], [8.601, 3.952, 21.666], [5.487, 3.2, 21.631], [2.358, 2.413, 21.661], [-0.711, 1.629, 21.652], [6.363, 6.267, 21.655], [3.258, 5.511, 21.656], [0.138, 4.735, 21.68], [4.175, 8.566, 21.64], [1.039, 7.797, 21.667], [-2.086, 7.012, 21.663], [7.724, 0.885, 21.634], [4.591, 0.096, 21.634], [-4.288, 9.306, 21.661]]}, "structure_relaxed_in_r2scan": {"lattice_angstrom": [[11.539, 0.0, 0.0], [-5.77, 9.993, 0.0], [-1.766, -3.485, 38.049]], "species": ["Nb", "Nb", "Nb", "Nb", "Nb", "Nb", "Nb", "Nb", "Nb", "Nb", "Nb", "Nb", "Nb", "C", "C", "C", "C", "C", "C", "C", "C", "C", "C", "C", "C", "C", "Nb", "Nb", "Nb", "Nb", "Nb", "Nb", "Nb", "Nb", "Nb", "Nb", "Nb", "Nb", "Nb", "Si", "Si", "Si", "Si", "Si", "Si", "Si", "Si", "Si", "Si", "Si", "Si", "Si", "Si", "Nb", "Si", "Si", "Si", "Si", "Si", "Si", "Si", "Si", "Si", "Si", "Si", "Si", "Si", "Si", "Si", "Si", "Si", "Si", "Si", "Si", "Si", "Si", "Si", "Si", "Si", "Si", "Si", "Si", "Si", "Si", "Si", "Si", "Si", "Si", "Si", "Si", "Si", "Si", "Si", "Si", "Si", "Si", "Si", "Si", "Si", "Si", "Si", "Si", "Si", "Si", "Si", "Si", "Si", "Si", "Si", "Si", "Si", "Si", "Si", "Si", "Si", "Si", "Si", "Si", "Si", "Si", "Si", "Si", "Si", "Si", "Si", "Si", "Si", "Si", "Si", "Si", "Si", "Si", "Si", "Si", "Si", "Si", "Si", "Si", "Si", "Si", "Si", "Si", "Si", "Si", "Si", "Si", "Si", "Si", "Si", "Si", "Si", "Si", "Si", "Si", "Si", "Si", "Si", "Si", "Si", "Si", "Si", "Si", "Nb", "Nb", "Si", "Si", "Si", "Si", "Si", "Si", "Si", "Si", "Si", "Si", "Si", "Si", "Si", "Si", "Si", "Nb", "Nb", "Nb", "Nb", "Nb", "Nb", "Nb", "Nb", "Nb", "Nb", "Nb", "Nb", "Nb", "C", "C", "C", "C", "C", "C", "C", "C", "C", "C", "C", "C", "C", "Nb", "Nb", "Nb", "Nb", "Nb", "Nb", "Nb", "Nb", "Nb", "Nb", "Nb", "Nb", "Nb", "C", "C", "C", "C", "C", "C", "C", "C", "C", "C", "C", "C", "C", "Nb", "Nb", "Nb", "Nb", "Nb", "Nb", "Nb", "Nb", "Nb", "Nb", "Nb", "Nb", "Nb", "C", "C", "C", "C", "C", "C", "C", "C", "C", "C", "C", "C", "C", "Nb", "Nb", "Nb", "Nb", "Nb", "Nb", "Nb", "Nb", "Nb", "Nb", "Nb", "Nb", "Nb", "C", "C", "C", "C", "C", "C", "C", "C", "C", "C", "C", "C", "C"], "cartesian_positions_angstrom": [[7.706, 4.835, -15.202], [5.487, 7.15, -15.174], [9.94, 2.528, -15.132], [4.587, 4.069, -15.114], [3.251, 9.442, -15.143], [2.383, 6.38, -15.117], [6.818, 1.781, -15.121], [-2.939, 7.899, -15.132], [1.484, 3.314, -15.116], [0.603, 0.241, -15.129], [-0.711, 5.617, -15.116], [3.703, 0.991, -15.073], [0.14, 8.696, -15.072], [5.946, 5.321, -13.912], [8.14, 3.051, -13.876], [3.719, 7.644, -13.862], [10.395, 0.762, -13.846], [5.028, 2.28, -13.842], [-2.455, 6.14, -13.86], [-4.726, 8.43, -13.88], [2.835, 4.606, -13.825], [0.57, 6.92, -13.802], [-0.24, 3.821, -13.813], [1.926, 1.495, -13.803], [7.243, -0.025, -13.784], [-1.624, 9.213, -13.788], [8.606, 1.226, -12.687], [4.215, 5.914, -12.688], [7.278, 6.582, -12.782], [-2.092, 4.297, -12.812], [5.034, 8.951, -12.74], [6.355, 3.552, -12.69], [3.219, 2.79, -12.657], [1.1, 5.098, -12.639], [-3.455, 9.682, -12.623], [-1.208, 7.45, -12.574], [1.959, 8.146, -12.572], [0.18, 2.039, -12.583], [5.502, 0.533, -12.533], [5.798, 7.348, -10.73], [7.912, 4.869, -10.792], [9.327, 2.898, -10.586], [3.249, 9.49, -10.65], [7.155, 1.636, -10.557], [5.589, 4.877, -10.486], [0.226, 0.002, -10.642], [1.468, 3.545, -10.685], [2.912, 6.617, -10.568], [-3.244, 7.272, -10.523], [-1.761, 9.258, -10.53], [0.417, 6.623, -10.531], [4.882, 2.451, -10.504], [0.591, 9.052, -10.497], [2.518, 1.32, -10.184], [1.903, 9.999, -8.472], [5.776, 7.757, -7.499], [3.765, 6.721, -8.301], [9.588, 3.237, -8.265], [7.684, 4.421, -7.49], [-3.81, 6.66, -8.274], [0.018, -0.012, -8.284], [5.673, 3.381, -8.316], [1.916, 3.366, -8.315], [-1.803, 9.964, -8.219], [0.054, 6.626, -8.216], [-0.034, 4.392, -7.477], [1.949, 1.092, -7.488], [9.599, 1.049, -7.465], [5.832, 1.149, -7.445], [3.802, 4.5, -7.457], [1.908, 7.829, -7.426], [-1.901, 7.745, -7.436], [7.693, 4.442, -5.104], [5.77, 7.773, -5.104], [9.616, 1.11, -5.104], [0.0, 4.442, -5.104], [-1.923, 7.773, -5.104], [1.923, 1.11, -5.104], [3.846, 4.442, -5.104], [1.923, 7.773, -5.104], [5.77, 1.11, -5.104], [-1.923, 5.552, -4.318], [-3.846, 8.883, -4.318], [0.0, 2.221, -4.318], [1.923, 5.552, -4.318], [0.0, 8.883, -4.318], [3.846, 2.221, -4.318], [5.77, 5.552, -4.318], [3.846, 8.883, -4.318], [7.693, 2.221, -4.318], [-1.923, 5.552, -1.963], [-3.846, 8.883, -1.963], [0.0, 2.221, -1.963], [1.923, 5.552, -1.963], [0.0, 8.883, -1.963], [3.846, 2.221, -1.963], [5.77, 5.552, -1.963], [3.846, 8.883, -1.963], [7.693, 2.221, -1.963], [0.0, 6.662, -1.178], [-1.923, 9.993, -1.178], [1.923, 3.331, -1.178], [3.846, 6.662, -1.178], [1.923, 9.993, -1.178], [5.77, 3.331, -1.178], [-3.846, 6.662, -1.178], [0.0, 0.0, -1.178], [-1.923, 3.331, -1.178], [0.0, 6.662, 1.178], [-1.923, 9.993, 1.178], [1.923, 3.331, 1.178], [3.846, 6.662, 1.178], [1.923, 9.993, 1.178], [5.77, 3.331, 1.178], [-3.846, 6.662, 1.178], [5.77, 9.993, 1.178], [-1.923, 3.331, 1.178], [1.923, 7.773, 1.963], [5.77, 1.11, 1.963], [3.846, 4.442, 1.963], [5.77, 7.773, 1.963], [9.616, 1.11, 1.963], [7.693, 4.442, 1.963], [-1.923, 7.773, 1.963], [1.923, 1.11, 1.963], [0.0, 4.442, 1.963], [1.923, 7.773, 4.318], [5.77, 1.11, 4.318], [3.846, 4.442, 4.318], [5.77, 7.773, 4.318], [9.616, 1.11, 4.318], [7.693, 4.442, 4.318], [-1.923, 7.773, 4.318], [1.923, 1.11, 4.318], [0.0, 4.442, 4.318], [3.846, 8.883, 5.104], [7.693, 2.221, 5.104], [5.77, 5.552, 5.104], [-3.846, 8.883, 5.104], [0.0, 2.221, 5.104], [-1.923, 5.552, 5.104], [0.0, 8.883, 5.104], [3.846, 2.221, 5.104], [1.923, 5.552, 5.104], [3.732, 2.232, 7.445], [-1.854, 5.557, 7.442], [5.775, 5.564, 7.467], [3.853, 8.917, 7.424], [0.008, 8.822, 7.467], [0.046, 2.276, 7.473], [7.657, 2.21, 7.466], [1.93, 5.583, 7.464], [-3.856, 8.879, 7.498], [5.685, 3.325, 8.149], [3.87, 0.0, 8.174], [5.735, 9.997, 8.326], [-3.835, 6.639, 8.298], [1.934, 9.983, 8.255], [9.568, 3.278, 8.315], [1.982, 3.466, 8.505], [3.883, 6.717, 8.284], [0.102, 6.669, 8.508], [-1.878, 5.394, 10.049], [-0.077, 2.472, 10.095], [5.329, 3.369, 10.45], [4.084, 0.106, 10.498], [-4.053, 9.508, 10.63], [4.27, 6.874, 10.632], [6.17, 1.17, 10.659], [1.382, 7.421, 10.619], [2.292, 9.64, 10.568], [3.227, 4.607, 10.518], [5.15, 9.785, 10.626], [2.414, 2.258, 10.701], [-1.035, 7.778, 10.622], [-3.79, 7.191, 10.669], [8.972, 2.516, 10.673], [0.607, 4.923, 10.575], [7.398, 4.407, 10.727], [5.028, 4.982, 12.622], [4.192, 1.832, 12.604], [5.93, 8.008, 12.579], [9.5, 0.437, 12.671], [2.859, 7.24, 12.8], [0.674, 9.527, 12.701], [1.018, 1.065, 12.689], [-2.512, 8.791, 12.713], [1.943, 4.083, 12.727], [7.255, 2.662, 12.706], [-0.236, 6.486, 12.708], [-1.177, 3.504, 12.71], [-3.356, 5.74, 12.799], [4.16, 8.564, 13.832], [7.7, 0.834, 13.864], [5.472, 3.157, 13.853], [4.629, 0.087, 13.84], [6.363, 6.229, 13.856], [-0.719, 1.661, 13.867], [1.069, 7.765, 13.929], [2.392, 2.34, 13.878], [3.294, 5.445, 13.868], [-2.022, 7.013, 13.904], [8.614, 3.925, 13.914], [-4.295, 9.291, 13.883], [0.17, 4.68, 13.916], [3.725, 3.666, 15.122], [4.638, 6.729, 15.173], [11.253, -0.187, 15.129], [1.511, 5.948, 15.156], [5.927, 1.358, 15.169], [9.049, 2.135, 15.155], [2.396, 9.062, 15.175], [-0.702, 8.264, 15.168], [2.833, 0.596, 15.134], [6.821, 4.422, 15.152], [0.607, 2.879, 15.168], [-3.839, 7.527, 15.171], [-1.599, 5.215, 15.195], [9.495, 0.341, 16.466], [0.62, 9.564, 16.463], [-2.491, 8.789, 16.464], [5.938, 8.026, 16.454], [7.268, 2.648, 16.46], [4.166, 1.868, 16.453], [1.058, 1.094, 16.462], [5.048, 4.95, 16.449], [1.952, 4.17, 16.466], [-1.16, 3.406, 16.472], [2.84, 7.252, 16.472], [-0.262, 6.488, 16.468], [-3.385, 5.716, 16.47], [8.597, 3.918, 17.786], [5.485, 3.16, 17.78], [2.402, 2.39, 17.774], [-0.726, 1.605, 17.787], [6.397, 6.228, 17.792], [3.276, 5.452, 17.791], [0.174, 4.693, 17.802], [4.174, 8.536, 17.791], [1.065, 7.756, 17.778], [-2.056, 7.015, 17.812], [7.714, 0.843, 17.781], [4.595, 0.064, 17.789], [-4.266, 9.302, 17.775], [9.055, 2.132, 19.044], [5.937, 1.359, 19.032], [2.831, 0.588, 19.041], [11.269, -0.176, 19.043], [6.829, 4.435, 19.038], [3.721, 3.663, 19.04], [0.614, 2.893, 19.042], [4.61, 6.74, 19.043], [1.498, 5.973, 19.042], [-1.604, 5.196, 19.052], [2.4, 9.046, 19.041], [-0.717, 8.278, 19.046], [-3.824, 7.51, 19.046], [-3.37, 5.72, 20.308], [5.058, 4.945, 20.288], [1.949, 4.183, 20.286], [-1.152, 3.418, 20.326], [5.95, 8.018, 20.301], [2.833, 7.247, 20.298], [-0.278, 6.487, 20.296], [9.489, 0.339, 20.309], [0.616, 9.544, 20.29], [-2.494, 8.783, 20.305], [7.285, 2.65, 20.305], [4.161, 1.873, 20.283], [1.058, 1.1, 20.296], [8.613, 3.927, 21.639], [5.503, 3.159, 21.601], [2.376, 2.378, 21.617], [-0.709, 1.61, 21.631], [6.386, 6.23, 21.626], [3.274, 5.467, 21.612], [0.158, 4.691, 21.641], [4.182, 8.536, 21.622], [1.055, 7.764, 21.632], [-2.059, 6.993, 21.646], [7.729, 0.846, 21.604], [4.601, 0.064, 21.612], [-4.276, 9.293, 21.631]]}}], "notes_on_the_results": {"notes": ["the search could add or remove atoms at the chemical potentials given, as if from a reservoir, and the interface energy includes what that gained; had the two crystals been their only source, with pure elements left over, the same cells would give 1.66 J/m², or less if those elements reacted in turn"]}, "run_times": ["structure search with the learned potential PET-MAD, 6 runs (90 to 283 atoms): 518 to 1,333 s each on 16 vCPUs (AMD EPYC, Intel Xeon).", "r²SCAN relaxation in our DFT code, 2 runs (281 to 283 atoms): 1,085 to 1,091 s each on 16 vCPUs (AMD EPYC).", "r²SCAN single point in our DFT code (281 atoms): 619 s on 60 vCPUs (AMD EPYC).", "r²SCAN single point in our DFT code (283 atoms): 311 s on 60 vCPUs (AMD EPYC)."]}